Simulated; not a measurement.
{"formula": "NaVBr4", "space_group": "P-1", "property": "magnetic ground state among collinear orders", "method": {"name": "r²SCAN+U+rVV10 (U = 1 eV on V)", "program": "dft", "known_error": "On oxides and halides with a U in our tests, it told rightly whether a magnet has a net moment or is an antiferromagnet in 158 of 184, missed measured ordered moments by 0.3 μB on average, and gave an order to 10 of 11 that really have none. Its competing phases and elements may have used any of our builds. Put on one zero, their energies agreed within 0.13 meV per atom in nine of ten, but about one magnetic run in fifty ended in another state."}, "notes": ["The moments are spins alone, and a site's is that within a sphere whose radius is about 0.4 of its atom's shortest bond.", "A label such as Br2 counts that element's sites, in the structure's order.", "In our tests on five chlorides and bromides, the gap in r²SCAN with a U was up to 1.5 eV too narrow.", "With a U, an order of the d orbitals can distort a crystal far more than it really does."], "caution": "Some of these results are doubtful; see the notes after them.", "values": {"magnetic_order": "ferromagnetic", "kind_of_order_is_decided_in_this_method": false, "net_moment_μB_per_formula_unit": 2.0, "magnetisation_T": 0.14, "site_moments_μB": {"V": 1.88, "Br2": -0.03}, "list_of_orders": [{"order": "parallel spins", "energy_meV_per_magnetic_atom": 0}, {"order": "spins opposed in none of the V–V pairs at 3.82 Å, none at 6.12 Å and all at 7.06 Å", "energy_meV_per_magnetic_atom": 0.2}, {"order": "spins opposed in none of the V–V pairs at 3.82 Å, all at 6.12 Å and none at 7.06 Å", "energy_meV_per_magnetic_atom": 0.4}, {"order": "spins opposed in none of the V–V pairs at 3.82 Å, all at 6.12 Å and all at 7.06 Å", "energy_meV_per_magnetic_atom": 0.8}, {"order": "spins opposed in all of the V–V pairs at 3.82 Å, none at 6.12 Å and none at 7.06 Å", "energy_meV_per_magnetic_atom": 13.4}]}, "structure": {"cell": {"a": 3.818, "b": 6.12, "c": 7.06, "alpha": 87.87, "beta": 89.93, "gamma": 88.98}, "sites": [["Na", "1a", 0, 0, 0], ["V", "1f", 0.5, 0, 0.5], ["Br", "2i", 0.0037, 0.2356, 0.6372], ["Br", "2i", 0.4922, 0.2474, 0.2079]], "relaxed_in": "r²SCAN+U+rVV10 (U = 1 eV on V)", "starting_structure": "a calculated one from the Alexandria database"}, "ground_state": {"method": "r²SCAN+U+rVV10", "program": "dft", "energy_above_hull_meV_per_atom": 36}, "notes_on_the_results": {"notes": ["By their coarse meshes of k-points, the list's energies can be several meV off.", "The crystal's relaxation began in space group P2/m with 6 atoms in the primitive cell, and didn't keep that symmetry.", "The magnetic order is undecided, since the lowest states are too close to rank with confidence. One of them has opposed spins and no net moment, and the values are for another.", "This is the lowest state found from 15 collinear starts. The list's distances and energies, per V, are from rougher runs with fewer k-points, on the structure relaxed from parallel spins. With the full k-points, and relaxed only where that promised a gain, the best other state lies 0.2 meV per V higher. The gap depends on the order: in r²SCAN+U+rVV10 and on the same k-points, another state, with opposed spins and no net moment, has a gap that is 0.05 eV wider. In the rougher runs, an opposed order at +0.8 meV per V has a gap in r²SCAN+U+rVV10 that is 0.12 eV wider than parallel spins'. The list leaves out further states, from +6.1 up.", "The electrons with a U may settle in several states, and this is the lowest that a search found in this cell. The orbitals with a U have less symmetry than the starting structure, and the atoms were free to follow. A run that starts from free atoms' orbitals, with high parallel spins, ends instead in another insulating state. That lies 3 meV per atom above the lowest state that a search of the orbitals finds, with both on a starting guess that a learned potential had relaxed and DFT hadn't."]}}